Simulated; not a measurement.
{"material": "amorphous Ge₄₁As₂₁Te₂₂Se₁₆", "nominal_atomic_percent": {"As": 21.0, "Ge": 41.0, "Se": 16.0, "Te": 22.0}, "how_its_cells_were_made": "A learned potential (a NEP) cooled 6 melts of about 100 atoms (starting temperature 1200 K) at 0.7 K/ps, under 0.3 GPa, and another, PET-MAD, annealed them. VASP, in r²SCAN+rVV10 without spin, then relaxed each glass's atoms and volume at 0 K. The melts were cooled under a load, which was chosen to bring six trial glasses near their measured densities. So fast a quench leaves more disorder than a real glass has, and the composition may really crystallise or unmix.", "cell": "Number 1 of 6. One cell's values scatter about the glass's.", "atoms_in_the_cell": {"As": 20, "Ge": 40, "Se": 16, "Te": 22}, "structure": {"method": "A learned potential's quench, last relaxed in r²SCAN+rVV10 by our DFT code.", "cubic_cell_side_angstrom": 14.008, "positions_angstrom": {"As": [[0.59, 13.07, 11.74], [6.3, 3.14, 7.03], [8.28, 9.94, 11.89], [9.26, 13.51, 1.1], [10.28, 8.68, 12.54], [2.58, 4.25, 9.12], [11.43, 3.37, 12.95], [10.68, 8.78, 6.57], [3.38, 2.38, 13.91], [12.05, 8.71, 2.71], [5.18, 6.15, 13.67], [10.59, 11.52, 0.55], [7.34, 6.0, 12.53], [10.24, 5.1, 0.96], [11.01, 0.71, 9.88], [4.32, 3.76, 5.77], [12.33, 12.45, 3.62], [0.59, 0.76, 9.94], [10.64, 10.71, 2.95], [12.9, 12.05, 7.2]], "Ge": [[9.08, 7.0, 13.95], [7.24, 12.25, 1.66], [10.24, 12.32, 10.59], [3.45, 11.72, 0.62], [0.37, 9.52, 2.37], [7.16, 10.2, 0.19], [10.52, 7.3, 10.47], [12.77, 2.19, 10.99], [4.2, 0.97, 10.9], [7.96, 4.35, 1.74], [12.76, 12.5, 1.21], [4.95, 8.38, 9.93], [1.4, 11.05, 4.07], [4.51, 9.17, 6.19], [12.34, 6.01, 2.3], [10.28, 6.26, 6.74], [11.77, 5.35, 11.39], [4.32, 8.42, 2.22], [12.8, 0.19, 8.34], [5.03, 3.87, 12.82], [1.66, 9.29, 9.1], [3.26, 5.68, 7.09], [7.61, 0.1, 8.71], [8.85, 1.56, 12.09], [11.82, 8.63, 8.77], [9.2, 1.98, 8.81], [12.53, 8.21, 5.1], [2.95, 2.45, 7.37], [5.72, 5.63, 2.02], [12.09, 11.02, 9.33], [8.06, 3.57, 5.42], [13.63, 4.22, 13.77], [7.7, 10.04, 8.33], [13.54, 1.7, 2.55], [6.05, 0.67, 6.92], [2.06, 6.54, 4.71], [1.4, 0.86, 6.19], [10.35, 13.88, 3.26], [7.15, 12.14, 4.27], [7.06, 7.92, 11.08]], "Se": [[4.89, 9.92, 13.6], [0.16, 10.8, 0.35], [13.51, 0.63, 0.39], [3.7, 10.66, 3.2], [4.46, 7.2, 4.57], [5.22, 13.37, 5.12], [8.6, 3.46, 10.53], [9.97, 2.81, 6.72], [9.06, 12.25, 8.32], [9.0, 13.4, 5.16], [0.22, 4.0, 2.07], [5.22, 7.2, 7.79], [13.92, 7.52, 8.98], [7.98, 2.45, 3.3], [4.09, 0.49, 8.34], [12.84, 4.18, 9.6]], "Te": [[1.04, 8.9, 5.77], [13.13, 1.98, 6.53], [1.49, 12.44, 7.4], [6.71, 13.81, 11.17], [7.23, 9.79, 5.57], [12.54, 5.57, 5.09], [8.02, 8.4, 1.89], [13.31, 6.73, 13.12], [1.78, 0.78, 3.59], [1.8, 7.41, 1.73], [5.05, 4.09, 10.11], [11.08, 2.34, 3.23], [7.14, 2.53, 13.91], [8.32, 6.09, 4.93], [3.14, 12.52, 11.62], [8.4, 6.73, 9.1], [5.2, 10.83, 9.05], [1.66, 3.59, 12.32], [5.25, 13.69, 1.04], [3.92, 3.64, 2.16], [2.76, 7.75, 11.05], [0.02, 10.57, 10.95]]}}, "density": {"method": "The volume that VASP's r²SCAN+rVV10 gave after the learned potential's quench.", "known_error": "It was about 4% under the measured density in 32 chalcogenide glasses and films.", "g_per_cm3": 5.12}, "thermal_conductivity": {"method": "Calculated by the harmonic theory of Allen and Feldman, in r²SCAN+rVV10 without spin, by our plane-wave PAW DFT code. That relaxed the cell's atoms again at its volume, to 0.003 eV/Å, and found its force constants by perturbation theory, at 300 eV and Γ. They were interpolated to 4×4×4 wavevectors, with the long-ranged forces of the Born charges. A mode's diffusivity sums its couplings to the others by the heat flux, and we gave that sum's delta function a Gaussian's standard deviation of 0.42 meV, which is four spacings of the lower half of the modes. The modes have Bose–Einstein statistics, and the structure is frozen at every temperature. Anharmonicity, the long free paths of sound waves, any electrons' heat and a film's interfaces are left out.", "known_error": "It usually reads low, and it failed its check on changes. For about 35 chalcogenide glasses and films at room temperature, it gave a median of about 0.75 of the measured value, and 0.6 to 1.15 for eight in ten. Most bulk selenides read about 0.7, as did Ge₂Sb₂Te₅, the best-measured film, while one laboratory's films and two Te-rich glasses mostly read high. It followed the changes among bulk Ge–Ga–Se glasses, but among like tellurides it did worse than assuming none. Other temperatures are unchecked, and many such glasses soften or crystallise below 600 K.", "at_300_k_w_per_m_k": 0.165, "along_x_y_and_z_at_300_k_w_per_m_k": [0.171, 0.161, 0.162], "by_temperature_w_per_m_k": {"100 K": 0.149, "150 K": 0.158, "200 K": 0.162, "250 K": 0.164, "300 K": 0.165, "400 K": 0.166, "500 K": 0.166, "600 K": 0.166}}, "dielectric_response": {"method": "Perturbation theory in r²SCAN+rVV10 by our DFT code, on one shifted k-point, with the ions' part from the harmonic modes at Γ. One soft mode can dominate that part in a cell.", "known_error": "These weren't checked against measurements, and defect levels in a quenched cell's gap can inflate them. In 99 chalcogenide cells the electronic constant was a median 6% above that of a method in VASP, and the static one 9%. In this cell, the program warned that the k-points may be too few for this response.", "electronic_dielectric_constant": 14.1, "static_dielectric_constant": 23.6, "mean_born_charges_e": {"As": -0.47, "Ge": 1.85, "Se": -2.09, "Te": -1.43}}, "run_times": ["r²SCAN+rVV10 relaxation, perturbation theory with a field and Allen–Feldman sums in our DFT code (98 atoms): 916 s on 16 vCPUs (AMD EPYC)."]}